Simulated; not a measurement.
{"formula": "W3Mn3B4", "space_group": "Amm2", "property": "relaxed structure and formation energy", "method": {"name": "r²SCAN", "program": "our DFT code", "known_error": "On magnetic metals in our tests, it missed measured formation enthalpies by 0.08 eV per atom and volumes by 2% on average. Its competing phases and elements may have used any of our builds. Put on one zero, their energies agreed within 0.13 meV per atom in nine of ten, but about one magnetic run in fifty ended in another state."}, "notes": ["A learned potential took the relaxation's first steps, and DFT finished it. No distortion of lower symmetry was looked for, except any that an order of spins or orbitals brings, so the crystal may be unstable against one.", "The values with spin–orbit coupling rest on a further run, with no atom moved and the spins started along c. All the others leave it out. In our tests on six compounds, our DFT code and VASP differed by 0.01 eV per atom on average in the coupling's effect on the formation energy.", "The hull is built from a list of measured and predicted phases of these elements, in the same method. Most of those were relaxed by a learned potential and then loosely by DFT, which in a few left the potential's cell as it was.", "In our tests the cohesive energies of 22 transition metals missed by 0.4 eV per atom on average, and a compound carries its elements' errors in proportion.", "The states at the Fermi level are averaged over about 0.1 eV.", "A label such as W1 counts that element's sites, in the structure's order.", "The formation energy is relative to bcc W, antiferromagnetic δ-Mn (lower in r²SCAN than its usual form) and α-rhombohedral B.", "Our list of phases has no other structure of this formula, so none was compared.", "r²SCAN can give a metal moments that are too large, or that the real one lacks, and can choose the wrong order."], "values": {"formation_energy_eV_per_atom": -0.404, "energy_above_hull_meV_per_atom": 13, "cohesive_energy_eV_per_atom": 6.24, "band_gap_eV": 0.0, "states_at_fermi_level_per_eV_per_atom": 0.29, "unenhanced_sommerfeld_coefficient_mJ_per_K2_per_mol_of_atoms": 0.69, "density_g_per_cm3": 12.29, "volume_Å3_per_atom": 10.26, "magnetic_order": "antiferromagnetic", "kind_of_order_is_decided_in_this_method": true, "net_moment_μB_per_formula_unit": 0.0, "formation_energy_with_spin_orbit_eV_per_atom": -0.39, "band_gap_with_spin_orbit_eV": 0.0, "states_at_fermi_level_with_spin_orbit_per_eV_per_atom": 0.3, "dimensions_of_bonding": 3, "is_polar": true, "nearest_neighbours_Å": {"B–B": 1.8, "Mn–B": 2.23, "W–B": 2.32}, "neighbours": {"W1": "6 B (2 at 2.32 and 4 at 2.33 Å), 5 Mn (4 at 2.66 and 1 at 2.85 Å) and 6 W (2 at 2.97, 2 at 2.99 and 2 at 3.14 Å)", "W2": "6 B (2 at 2.32, 2 at 2.33 and 2 at 2.34 Å), 6 Mn (4 at 2.62, 1 at 2.95 and 1 at 2.99 Å) and 5 W at 2.87 to 3.14 Å", "Mn1": "6 B (2 at 2.25 and 4 at 2.28 Å), 4 Mn at 2.60 Å and 5 W (1 at 2.85, 2 at 2.95 and 2 at 2.99 Å)", "Mn2": "4 B at 2.23 to 2.39 Å, 2 Mn at 2.60 Å and 6 W (4 at 2.62 and 2 at 2.66 Å)", "B1": "1 B at 1.88 Å, 6 W at 2.32 Å and 2 Mn at 2.32 Å", "B2 and B3": "1 B at 1.80 to 1.88 Å, 4 Mn at 2.23 to 2.39 Å and 4 W at 2.33 to 2.34 Å"}, "lowest_mixture_of_other_formulas": [{"formula": "W2MnB2", "space_group": "P4/mbm", "share_of_atoms": 0.75, "formation_energy_eV_per_atom": -0.431, "structure_is_from": "the Materials Project"}, {"formula": "MnB", "space_group": "Pnma", "share_of_atoms": 0.2, "formation_energy_eV_per_atom": -0.468, "structure_is_from": "the Materials Project"}, {"formula": "Mn", "share_of_atoms": 0.05}], "energy_above_that_mixture_meV_per_atom": 13}, "structure": {"cell": {"a": 3.145, "b": 8.101, "c": 8.057}, "sites": [["W", "2a", 0, 0, 0], ["W", "4d", 0, 0.1771, 0.3262], ["Mn", "2a", 0, 0, 0.6464], ["Mn", "4e", 0.5, 0.2464, 0.577], ["B", "2b", 0.5, 0, 0.212], ["B", "2b", 0.5, 0, 0.4459], ["B", "4e", 0.5, 0.111, 0.8179]], "relaxed_in": "r²SCAN", "before_relaxation": {"source": "a calculated one, made by putting other elements into a structure from the Materials Project or the Crystallography Open Database and relaxing it with the learned potential PET-OMat", "space_group": "Amm2", "cell": {"a": 3.173, "b": 8.083, "c": 7.991}, "sites": [["W", "2a", 0, 0, 0], ["W", "4d", 0, 0.1775, 0.3291], ["Mn", "2a", 0, 0, 0.6481], ["Mn", "4e", 0.5, 0.2473, 0.5784], ["B", "2b", 0.5, 0, 0.2124], ["B", "2b", 0.5, 0, 0.4518], ["B", "4e", 0.5, 0.1121, 0.8177]]}}, "notes_on_the_results": {"notes": ["The relaxed crystal is itself among the listed phases, one from Alexandria.", "It has no gap, as the valence and conduction bands overlap, by at least 0.55 eV.", "With spin–orbit coupling it has no gap, as the valence and conduction bands overlap by at least 0.53 eV. Without it there is none, as they overlap by at least 0.55 eV. The two overlaps come from different k-points, so a change in them needn't all be the coupling's."]}, "run_times": {"relaxation_and_ground_state": ["The learned potential PET-OMat, first guess at the structure, which DFT may not use (10 atoms): 10 s on 4 vCPUs (AMD EPYC).", "Our DFT code, r²SCAN single point, 11 runs (10 atoms): from 13 s (80 k-points, spin-polarised) to 42 s (792 k-points, spin-polarised) on 4 vCPUs (Intel Xeon), summing to 5.3 min.", "Our DFT code, r²SCAN single point, 12 runs (20 atoms, spin-polarised): from 6 s (126 k-points, light settings) to 53 s (192 k-points, light settings) on 16 vCPUs, summing to 3.3 min.", "Our DFT code, r²SCAN relaxation (10 atoms, 384 k-points, spin-polarised, 6 steps): 60 s on 4 vCPUs (AMD EPYC).", "Our DFT code, r²SCAN relaxation, 2 runs (20 atoms, 192 k-points, spin-polarised): 25 s (6 steps) and 26 s (5 steps) on 16 vCPUs.", "Our DFT code, r²SCAN single point with band energies, 4 runs (20 atoms, 396 k-points, spin-polarised): from 41 s (bands at 31 k-points) to 68 s (bands at 607 k-points) on 16 vCPUs, summing to 3.5 min.", "Our DFT code, r²SCAN single point with density of states (20 atoms, 108 k-points, 864-point k-mesh for the density of states, spin-polarised): 36 s on 16 vCPUs (AMD EPYC).", "Our DFT code, r²SCAN+SOC single point with density of states (20 atoms, 108 k-points, 864-point k-mesh for the density of states): 88 s on 16 vCPUs (Intel Xeon).", "Our DFT code, r²SCAN+SOC single point with band energies (20 atoms, 108 k-points, bands at 14 k-points): 38 s on 16 vCPUs (Intel Xeon).", "Together these used 3.2 vCPU-hours."]}}